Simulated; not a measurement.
{"formula": "LaRu2Ga2", "space_group": "I4/mmm", "property": "optical response and colour of a metal", "method": {"name": "r²SCAN", "program": "dft", "known_error": "In our tests on 21 metals, its reflectance near 633 nm missed the measured one by 4 percentage points in the median, but by 19 to 28 in copper, TiN and AuAl₂, and in an earlier test by 38 in VN."}, "notes": ["The spectrum is that of independent particles, without local fields or spin–orbit coupling. The free electrons' damping isn't calculated, but taken as 0.1 eV. The transitions between bands are smeared by 0.1 eV, and their lifetimes, which would smooth peaks and dips, are left out.", "A reflectance is a flat surface's at normal incidence, and the colour is that of its mirror reflection in daylight. They and ε are means over polarisations. The film is free-standing and has that mean ε, and the sunlight is AM1.5G. The sphere is far smaller than the wavelength, and a value for a range is a mean over photon energy.", "r²SCAN misplaces the f levels of La, so the transitions from or to them are unreliable.", "The lowest plasmon is taken as the first energy at which ε₁ rises through zero with an ε₂ under 2, or under 5 if that zero is sharp. The strongest peak of energy loss can lie far higher. Over 8 eV ε₁ often grazes zero, so the plasmon can be many eV wide, and another zero could have counted. Its energy hasn't been tested against measurement."], "values": {"unscreened_plasma_energy_of_free_electrons_eV": 3.62, "least_unscreened_plasma_energy_over_polarisations_eV": 2.89, "polarisation_of_plasmon_and_onset": "along c", "lowest_plasmon_eV": 14.16, "interband_onset_eV": null, "reflectance_percent": {"450 nm": 59, "550 nm": 61, "633 nm": 62, "650 nm": 61}, "permittivity_at_633_nm": {"ε1": -2.5, "ε2": 31}, "interband_ε2": {"0.5 eV": 45, "0.75 eV": 61, "1 eV": 52, "1.25 eV": 32, "1.5 eV": 30, "2 eV": 30, "3 eV": 13, "5 eV": 7.2}, "plasmonic_quality_−ε1/ε2_at_633_nm": 0.08, "colour_CIELAB": {"L*": 82, "a*": 0, "b*": 2, "C*": 2}, "sunlight_absorbed_by_an_opaque_piece_percent": 38, "daylight_through_a_10_nm_film_percent": 17, "width_of_hyperbolic_range_eV": 0.0, "absorption_of_a_small_sphere_in_water_um2_per_um3": {"400 to 700 nm": 14, "700 to 1350 nm": 4.0}, "mean_interband_ε2_from_800_to_2500_nm": 45}, "structure": {"cell": {"a": 4.326, "c": 10.16}, "sites": [["La", "2a", 0, 0, 0], ["Ru", "4e", 0, 0, 0.3845], ["Ga", "4d", 0, 0.5, 0.25]], "relaxed_in": "r²SCAN", "starting_structure": "a calculated one from the Alexandria database"}, "ground_state": {"method": "r²SCAN", "program": "dft", "energy_above_hull_meV_per_atom": 84, "magnetic_order": "none"}, "notes_on_the_results": {"notes": ["The free electrons' plasma energy is 3.62 eV (2.9 across c and 4.8 along c). The plasmon is given for light polarised along c, where the crystal conducts best. With the transitions between bands, the lowest plasmon lies at 14.16 eV, where that polarisation's ε₁ rises through zero and ε₂, with the free electrons' part, is 0.96.", "Up to 8 eV, the mean ε₂ of the transitions between bands has a local peak of 61 at 0.8 eV. For light polarised along c, the ε₂ of the transitions between bands is already over 1 at 0.3 eV, the lowest energy that is looked at, so no onset is given. A clear window, in which it stays under 1 just above the plasmon, is looked for only where the plasmon lies under 5 eV.", "At 633 nm, depending on the polarisation, it reflects 64% across c and 57% along c, a contrast of 7 points.", "The absorption of a small sphere of it in water has no strong, clear peak between 0.5 and 5 eV, but rises to 72 μm² per μm³ by 5 eV. The sphere's plasmon needs ε₁ near −3.5 and a small ε₂.", "From 1.18 eV to 1.93 eV, ε₁ is negative for one polarisation and positive for another, and that is the widest of several such stretches. But to count as hyperbolic it has to be larger in size than ε₂ in both, and no such range is 0.05 eV wide. Within that stretch it comes nearest at 1.48 eV, where ε is 11 + 32i across c and −13 + 27i along c."]}, "run_times": {"this_property": ["r²SCAN single point with independent-particle optics (5 atoms, 600 k-points, 87 bands, k·p interpolation between the k-points): 48 s on 4 vCPUs (Intel Xeon)."]}}